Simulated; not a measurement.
{"formula": "Na5AgGe2S7", "space_group": "C2/c", "property": "relaxed structure and formation energy", "method": {"name": "r²SCAN", "program": "dft", "known_error": "On compounds other than oxides and halides in our tests, it missed measured formation enthalpies by 0.06 eV per atom and volumes by 1.6% on average. Its competing phases and elements may have used any of our builds. Put on one zero, their energies agreed within 0.13 meV per atom in nine of ten, but about one magnetic run in fifty ended in another state."}, "notes": ["A learned potential took the relaxation's first steps, and DFT finished it. No distortion of lower symmetry was looked for, except any that an order of spins or orbitals brings, so the crystal may be unstable against one.", "The hull is built from a list of measured and predicted phases of these elements, in the same method. Most of those were relaxed by a learned potential and then loosely by DFT, which in a few left the potential's cell as it was.", "In our tests the cohesive energies of 22 transition metals missed by 0.4 eV per atom on average, and a compound carries its elements' errors in proportion.", "A label such as Na1 counts that element's sites, in the structure's order.", "The formation energy is relative to bcc Na, fcc Ag, diamond Ge and orthorhombic S₈.", "Our list of phases has no other structure of this formula, so none was compared.", "r²SCAN puts Cu's and Ag's filled d levels too high, so such a compound's gap is typically 0.6 to 1.1 eV too narrow, and can close."], "values": {"formation_energy_eV_per_atom": -0.968, "energy_above_hull_meV_per_atom": 0, "cohesive_energy_eV_per_atom": 3.41, "band_gap_eV": 2.28, "gap_is_direct": false, "least_direct_gap_eV": 2.3, "density_g_per_cm3": 2.92, "volume_Å3_per_atom": 22.45, "magnetic_order": "none", "dimensions_of_bonding": 3, "is_polar": false, "nearest_neighbours_Å": {"Ge–S": 2.2, "Ag–S": 2.58, "Na–S": 2.8}, "neighbours": {"Na1": "6 S (2 at 2.81, 2 at 2.93 and 2 at 3.03 Å) [NaS₆ octahedron, angles 78 to 102°]", "Na2": "6 S at 2.87 to 3.13 Å", "Na3": "6 S (4 at 2.80 to 2.87 and 2 at 3.41 to 3.52 Å) [2 more S at 4.17 to 4.25 Å]", "Ag": "4 S (2 at 2.58 and 2 at 2.65 Å) [AgS₄, with angles of 81, 101, 105 and 137°]", "Ge": "4 S (2 at 2.20, 1 at 2.21 and 1 at 2.27 Å) [GeS₄ tetrahedron, angles 98 to 114°]", "S1": "2 Ge at 2.27 Å (114° apart) and 4 Na (2 at 3.13 and 2 at 3.41 Å)", "S2": "1 Ge at 2.20 Å, 1 Ag at 2.58 Å and 4 Na at 2.87 to 3.03 Å", "S3": "1 Ge at 2.20 Å, 1 Ag at 2.65 Å and 4 Na (3 at 2.80 to 2.93 and 1 at 3.52 Å)", "S4": "1 Ge at 2.21 Å and 5 Na at 2.81 to 2.91 Å"}, "shortest_distances_of_other_pairs_Å": {"Na–Ge": 3.4, "Na–Ag": 3.73, "Ge–Ge": 3.82, "Na–Na": 3.87, "Ag–Ge": 3.96}, "lowest_mixture_of_other_formulas": [{"formula": "Na6Ge2S7", "space_group": "C2/c", "share_of_atoms": 0.625, "formation_energy_eV_per_atom": -1.096, "structure_is_from": "the Materials Project"}, {"formula": "Na2GeS3", "space_group": "P2_1/c", "share_of_atoms": 0.25, "formation_energy_eV_per_atom": -1.001, "structure_is_from": "the Materials Project"}, {"formula": "Ag8GeS6", "space_group": "Pna2_1", "share_of_atoms": 0.125, "formation_energy_eV_per_atom": -0.225, "structure_is_from": "the Materials Project"}], "energy_above_that_mixture_meV_per_atom": -5}, "measured": ["Measured at an unlisted temperature: a = 9.146 Å, b = 10.261 Å, c = 14.863 Å and β = 104.31° (Zhang et al., Inorganic Chemistry, 2013; COD 4336649). The relaxed volume is 0.3% smaller. In the measured cell, the relaxed fractional coordinates put every atom within 0.05 Å of its measured place.", "Measured on Na5AgGe2S7 (monoclinic): density 2.912 g/cm³ (calculated from lattice parameters).", "Measured: volume 22.52 Å³/atom (296 K, diffraction)."], "structure": {"cell": {"a": 9.154, "b": 10.255, "c": 14.779, "beta": 103.89}, "sites": [["Na", "4a", 0, 0, 0], ["Na", "8f", 0.119, 0.3549, 0.0816], ["Na", "8f", 0.2435, 0.2236, 0.3599], ["Ag", "4e", 0, 0.9166, 0.25], ["Ge", "8f", 0.1592, 0.4223, 0.8603], ["S", "4e", 0, 0.4576, 0.25], ["S", "8f", 0.0625, 0.2368, 0.8928], ["S", "8f", 0.1307, 0.1128, 0.1837], ["S", "8f", 0.1953, 0.4338, 0.4746]], "relaxed_in": "r²SCAN", "before_relaxation": {"source": "a measured one from the Crystallography Open Database", "space_group": "C2/c", "cell": {"a": 9.146, "b": 10.261, "c": 14.863, "beta": 104.31}, "sites": [["Na", "4a", 0, 0, 0], ["Na", "8f", 0.12, 0.3566, 0.0813], ["Na", "8f", 0.239, 0.2226, 0.3598], ["Ag", "4e", 0, 0.9138, 0.25], ["Ge", "8f", 0.1581, 0.422, 0.8589], ["S", "4e", 0, 0.4588, 0.25], ["S", "8f", 0.0606, 0.239, 0.8925], ["S", "8f", 0.1327, 0.1144, 0.1842], ["S", "8f", 0.1954, 0.4345, 0.4724]]}}, "notes_on_the_results": {"notes": ["Through its 6 S, Na1 shares edges with 8 Na, 2 Ag and 2 Ge, and corners with 4 Na (Na–S–Na 171 to 178°) and 2 Ge. Through its 6 S, Na2 shares a face with 1 Na, edges with 6 Na and 3 Ge, and corners with 5 Na (Na–S–Na 89 to 175°), 3 Ag and 1 Ge. Through its 6 S, Na3 shares faces with 2 Na, edges with 5 Na, 1 Ag and 1 Ge, and corners with 4 Na (Na–S–Na 89 to 178°), 1 Ag and 5 Ge. Through its 4 S, Ag shares edges with 4 Na, and corners with 8 Na and 4 Ge. Through its 4 S, Ge shares edges with 5 Na, and corners with 7 Na, 2 Ag and 1 Ge (Ge–S–Ge 114°).", "The relaxed crystal is itself among the listed phases, one from the Materials Project, and the Materials Project or the COD lists a sample in its space group.", "No moments survive from a start with parallel spins.", "The band gap is indirect, from the zone-boundary point k = (0, 1, 0) to Γ. The least direct gap lies at Γ. Here k is in the reciprocal axes of the conventional cell."]}, "run_times": {"relaxation_and_ground_state": ["r²SCAN single point, 2 runs (30 atoms): 11 s (18 k-points, spin-polarised) and 15 s (60 k-points) on 16 vCPUs (AMD EPYC).", "r²SCAN relaxation (30 atoms, 18 k-points, 5 steps): 15 s on 16 vCPUs (AMD EPYC).", "r²SCAN single point with band energies, 2 runs (30 atoms, 18 k-points): 12 s (bands at 10 k-points) and 20 s (bands at 51 k-points) on 16 vCPUs (AMD EPYC).", "Together these used 19 vCPU-minutes."]}}